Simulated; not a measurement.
{"material": "amorphous SiO₂/largely crystalline HfO₂ with an oxide layer of 75% Zr and 25% Sr", "family": "dipole layers between amorphous silica and largely crystalline hafnia", "design": {"dopant": "Sr", "codopant": "Zr", "share": 75}, "added_cations_1e14_per_cm2": {"Sr": 1.81, "Zr": 5.44}, "method": "Learned potentials made this structure. NEP89 quenched the two films, and PET-MAD relaxed them, and then, with every mass set to 25 u, melted the middle of the stack at 5000 K, held it at 3200 K for 4.5 ps, cooled it to 1400 K in 9 ps and then to 100 K, and relaxed it. r²SCAN at 500 eV (PAW, Γ point, dipole correction) then relaxed it for up to 12 steps, towards 0.12 eV/Å. Atoms tagged 0 stayed where the potentials put them, and those tagged 2 moved as one body. The undoped stacks' and crystalline oxides' values were calculated beforehand in the DFT code, with the same PAW files. A threshold shift is the vacuum step of a blank, which is the same stack with a layer of HfO₂, less this stack's.", "check_against_measurements": "This method missed its check: for six elements, differences between mean shifts were 0.32 V off, where 0.25 was allowed and predicting no change gives 0.44. That supports a large change's direction, and not its size. The other quantities are unchecked. Measured with Sr alone, in other stacks: the most negative of five caps of unknown dose (Kirsch et al., Applied Physics Letters, 2008), whose shifts were 0.25 to 0.6 V in size (Sivasubramani et al., VLSI Symposium 2007). No measured shift was compared for Zr.", "limits": "There is no silicon channel, gate metal or fixed charge, and the layer was put at the interface by hand. The potentials have no explicit long-range electrostatics. PET-MAD's energies favour large dipoles more than r²SCAN's do, so it probably exaggerates differences between layers. The slab's free faces can set its gap. The melt's height is fixed by an assumed volume for each oxide, which the added thickness mostly repeats.", "note": "This is one small glass. Its step scatters from glass to glass by 0.6 to 1.2 V, depending on the layer, so only the mean of many is a prediction. A state's shares are as the DFT code divides it among the atoms, and another division would give other shares.", "zero_of_the_shifts": "The blank only adds HfO₂ to HfO₂, which should shift nothing, yet its vacuum step lies 0.26 ± 0.05 V from that of the stack with no layer, for an unknown cause. So the zero of these shifts is unsure by about that much, and those from the blank were mostly more negative than the measured ones.", "threshold_shift_of_all_cells_V": {"mean": -0.429, "standard_error": 0.064, "cells": 127, "mean_from_the_stack_with_no_layer": -0.161}, "r2SCAN": {"vacuum_step_hafnia_less_silica_eV": -1.343, "slab_gap_eV": 4.369, "highest_filled_state_shares": {"O": 0.95, "Si": 0.04, "Hf": 0.0, "Zr": 0.01, "Sr": 0.0}, "lowest_empty_state_shares": {"O": 0.4, "Si": 0.0, "Hf": 0.58, "Zr": 0.03, "Sr": 0.0}, "threshold_shift_V": -0.265, "largest_force_left_eV_per_angstrom": 0.358, "dopants": {"Sr": {"effective_coordination_number": 7.13, "oxygen_bond_angstrom": 2.656, "share_of_its_oxygens_on_Si": 0.53, "share_of_its_oxygens_on_Hf": 0.47}, "Zr": {"effective_coordination_number": 5.31, "oxygen_bond_angstrom": 2.081, "share_of_its_oxygens_on_Si": 0.37, "share_of_its_oxygens_on_Hf": 0.67}}, "Si_O_Si_bridges": 42, "oxygens_on_one_Si": 13, "O_O_bonds": 0}, "structure_from_the_learned_potentials": {"cell_angstrom": [10.5, 10.5, 29.0], "elements": "O O O Si O Si O Si O O O Si Si O Si O Si O O Si O O O Si Si O O O Si Si O Si O Si O Si O Si O Si O O Si O Si O O O O Si O O O O O O O O O O Si O Si O Si O O O O O Si O Hf Hf O Hf O O O O O O Hf O Hf Hf O Hf O Hf O O O O O Hf Hf Hf O O Hf O Hf O O O O Hf Hf O O O Hf O O O Hf O O Hf O O O Hf O O O O O O Hf O Hf O O O Hf O O Hf O O Hf O Zr O O Zr O O O O Zr Zr O O Zr O O O O Sr Sr O Zr O", "tags": "1110100110100011111010010000001110010101011001001011010100111100100011102221121221221211112211121112121211212121221211222122212121112122121212211111111111111111111111", "positions_angstrom": [[2.51, 6.106, 10.062], [3.528, 2.173, 11.994], [4.525, 0.26, 9.846], [3.048, 6.274, 8.512], [5.779, 5.874, 10.033], [3.704, 4.766, 6.046], [3.866, 1.414, 7.557], [3.76, 9.604, 10.7], [9.825, 6.869, 13.439], [5.513, 8.206, 5.432], [6.819, 4.574, 12.291], [8.765, 9.824, 6.364], [5.03, 0.634, 8.374], [2.208, 0.648, 5.608], [3.02, 0.986, 12.945], [1.407, 0.862, 13.132], [5.699, 7.227, 9.097], [7.513, 7.522, 12.114], [8.635, 1.566, 9.834], [8.962, 6.721, 6.556], [2.897, 7.225, 12.636], [8.94, 5.704, 7.835], [10.147, 10.12, 5.52], [2.606, 5.902, 11.684], [7.987, 1.631, 8.351], [7.657, 6.452, 5.585], [0.04, 3.918, 8.993], [5.44, 9.821, 7.482], [5.764, 9.775, 5.875], [8.961, 4.293, 8.632], [4.811, 8.425, 11.011], [6.536, 8.663, 11.365], [1.176, 1.425, 9.109], [3.611, 1.467, 5.957], [2.461, 5.691, 5.444], [7.571, 3.829, 13.528], [8.666, 0.412, 7.554], [8.984, 0.316, 10.774], [1.766, 6.825, 7.69], [1.095, 10.312, 9.171], [6.324, 6.992, 7.629], [7.935, 4.359, 9.909], [3.839, 3.413, 11.02], [6.371, 1.542, 8.424], [6.106, 6.777, 6.024], [9.277, 0.866, 12.296], [8.414, 3.063, 7.702], [5.112, 5.533, 5.621], [2.269, 9.473, 9.974], [1.471, 6.856, 6.081], [6.764, 8.249, 9.748], [10.276, 9.982, 10.172], [4.819, 0.511, 5.28], [3.763, 4.777, 11.905], [8.879, 8.308, 6.961], [5.374, 3.38, 10.461], [3.632, 4.993, 7.667], [3.628, 3.132, 5.634], [1.228, 5.313, 12.264], [0.547, 2.779, 11.257], [8.368, 7.608, 13.51], [7.642, 10.004, 11.137], [1.202, 9.896, 6.027], [1.726, 8.403, 5.547], [6.502, 4.574, 10.674], [1.096, 9.805, 7.631], [4.09, 7.516, 8.71], [7.354, 10.024, 5.548], [9.195, 1.983, 15.668], [2.668, 3.393, 9.865], [1.102, 2.926, 9.762], [10.402, 6.494, 5.814], [4.01, 9.502, 23.286], [9.267, 9.497, 23.298], [5.157, 0.749, 23.72], [2.31, 9.491, 19.367], [3.793, 7.965, 19.024], [0.23, 2.497, 21.902], [4.407, 8.949, 16.049], [5.482, 6.001, 21.901], [5.153, 4.252, 23.715], [4.147, 5.372, 18.39], [4.006, 5.998, 23.285], [8.013, 2.497, 21.715], [2.97, 5.169, 16.79], [1.348, 0.749, 22.184], [7.245, 4.185, 20.009], [2.852, 6.141, 19.653], [9.534, 7.614, 16.605], [2.388, 2.575, 19.373], [0.233, 9.499, 21.903], [8.008, 6.001, 21.714], [9.06, 7.906, 19.548], [5.12, 1.492, 16.47], [3.53, 0.079, 18.135], [1.343, 7.748, 22.18], [5.198, 7.818, 17.583], [7.049, 2.094, 15.838], [6.709, 0.797, 20.082], [2.717, 0.754, 23.659], [0.01, 7.313, 18.313], [10.41, 7.743, 23.713], [5.394, 1.054, 18.399], [5.152, 7.749, 23.717], [2.265, 3.375, 17.396], [9.981, 4.827, 15.901], [7.971, 0.749, 23.677], [3.158, 0.175, 16.021], [4.007, 2.498, 23.288], [1.697, 6.149, 17.922], [2.756, 5.996, 21.697], [3.312, 10.081, 12.18], [1.344, 4.247, 22.181], [2.762, 9.51, 21.698], [1.345, 1.05, 16.346], [5.488, 9.502, 21.906], [7.724, 9.462, 19.602], [6.571, 7.694, 20.111], [2.713, 4.25, 23.654], [9.265, 2.495, 23.298], [0.228, 5.996, 21.898], [1.808, 4.351, 20.072], [7.967, 7.75, 23.671], [6.598, 4.25, 22.197], [10.41, 4.246, 23.716], [8.971, 0.332, 18.899], [2.76, 2.497, 21.697], [1.597, 0.801, 20.02], [2.714, 7.751, 23.649], [8.904, 9.159, 13.738], [7.726, 6.072, 19.562], [6.256, 9.525, 18.133], [9.262, 5.995, 23.297], [7.15, 2.262, 17.862], [7.967, 4.248, 23.671], [8.017, 9.507, 21.715], [0.406, 5.301, 14.093], [10.414, 0.746, 23.718], [1.434, 7.652, 20.072], [6.602, 0.75, 22.201], [2.042, 6.092, 15.088], [5.487, 2.499, 21.907], [6.597, 7.75, 22.198], [4.393, 6.478, 16.043], [7.478, 0.125, 13.423], [7.247, 4.177, 15.12], [3.754, 1.032, 14.346], [3.393, 7.643, 14.64], [0.993, 9.096, 17.976], [7.553, 6.989, 14.753], [7.11, 2.23, 13.604], [2.134, 9.12, 14.886], [0.043, 2.358, 13.039], [8.421, 2.282, 19.432], [4.287, 2.4, 19.305], [6.81, 6.52, 17.682], [8.327, 5.988, 16.327], [7.316, 0.196, 15.379], [9.186, 3.969, 13.284], [1.064, 3.353, 14.48], [6.064, 9.442, 12.836], [0.845, 8.958, 12.623], [9.787, 10.068, 16.355], [10.089, 2.797, 18.452], [0.295, 2.836, 16.521], [9.217, 5.638, 18.321]]}, "structure_after_r2SCAN": {"cell_angstrom": [10.5, 10.5, 29.0], "elements": "O O O Si O Si O Si O O O Si Si O Si O Si O O Si O O O Si Si O O O Si Si O Si O Si O Si O Si O Si O O Si O Si O O O O Si O O O O O O O O O O Si O Si O Si O O O O O Si O Hf Hf O Hf O O O O O O Hf O Hf Hf O Hf O Hf O O O O O Hf Hf Hf O O Hf O Hf O O O O Hf Hf O O O Hf O O O Hf O O Hf O O O Hf O O O O O O Hf O Hf O O O Hf O O Hf O O Hf O Zr O O Zr O O O O Zr Zr O O Zr O O O O Sr Sr O Zr O", "tags": "1110100110100011111010010000001110010101011001001011010100111100100011102221121221221211112211121112121211212121221211222122212121112122121212211111111111111111111111", "positions_angstrom": [[2.508, 6.054, 10.015], [3.56, 2.216, 12.239], [4.492, 0.312, 9.853], [3.048, 6.274, 8.512], [5.69, 5.881, 9.966], [3.704, 4.766, 6.046], [3.866, 1.414, 7.557], [3.702, 9.684, 10.725], [9.456, 6.87, 13.65], [5.513, 8.206, 5.432], [6.777, 4.817, 12.193], [8.765, 9.824, 6.364], [5.03, 0.634, 8.374], [2.208, 0.648, 5.608], [2.915, 0.984, 13.059], [1.293, 0.849, 13.122], [5.679, 7.243, 9.07], [7.334, 7.639, 12.139], [8.646, 1.602, 9.822], [8.962, 6.721, 6.556], [2.886, 7.323, 12.492], [8.94, 5.704, 7.835], [10.147, 10.12, 5.52], [2.514, 5.98, 11.628], [7.987, 1.631, 8.351], [7.657, 6.452, 5.585], [0.04, 3.918, 8.993], [5.44, 9.821, 7.482], [5.764, 9.775, 5.875], [8.961, 4.293, 8.632], [4.748, 8.498, 10.996], [6.429, 8.774, 11.319], [1.099, 1.432, 9.162], [3.611, 1.467, 5.957], [2.461, 5.691, 5.444], [7.572, 4.019, 13.335], [8.666, 0.412, 7.554], [8.947, 0.318, 10.72], [1.766, 6.825, 7.69], [1.056, 10.324, 9.167], [6.324, 6.992, 7.629], [7.861, 4.355, 9.856], [3.757, 3.412, 11.166], [6.371, 1.542, 8.424], [6.106, 6.777, 6.024], [9.232, 0.826, 12.239], [8.414, 3.063, 7.702], [5.112, 5.533, 5.621], [2.226, 9.511, 9.99], [1.471, 6.856, 6.081], [6.703, 8.283, 9.733], [10.213, 9.944, 10.122], [4.819, 0.511, 5.28], [3.556, 4.792, 12.012], [8.879, 8.308, 6.961], [5.284, 3.425, 10.566], [3.632, 4.993, 7.667], [3.628, 3.132, 5.634], [1.012, 5.673, 12.111], [0.442, 2.815, 11.352], [8.086, 7.773, 13.575], [7.564, 10.072, 11.039], [1.202, 9.896, 6.027], [1.726, 8.403, 5.547], [6.433, 4.614, 10.611], [1.096, 9.805, 7.631], [4.09, 7.516, 8.71], [7.354, 10.024, 5.548], [9.24, 2.09, 15.122], [2.613, 3.317, 10.001], [1.022, 2.92, 9.873], [10.402, 6.494, 5.814], [3.852, 9.624, 23.031], [9.109, 9.619, 23.044], [4.999, 0.871, 23.465], [2.285, 9.596, 19.173], [3.72, 8.059, 18.852], [0.073, 2.619, 21.647], [4.094, 8.896, 15.961], [5.325, 6.123, 21.646], [4.995, 4.374, 23.461], [4.042, 5.429, 18.2], [3.848, 6.12, 23.031], [7.855, 2.619, 21.46], [2.919, 5.149, 16.557], [1.19, 0.871, 21.929], [7.147, 4.311, 19.743], [2.729, 6.238, 19.391], [9.455, 7.787, 16.391], [2.254, 2.665, 19.163], [0.076, 9.621, 21.648], [7.85, 6.122, 21.46], [8.957, 8.096, 19.233], [5.046, 2.199, 16.304], [3.425, 0.211, 17.874], [1.185, 7.87, 21.925], [5.101, 7.856, 17.386], [6.837, 2.44, 15.617], [6.526, 0.924, 19.801], [2.559, 0.876, 23.404], [-0.044, 7.448, 18.054], [10.252, 7.865, 23.459], [5.262, 1.252, 18.041], [4.995, 7.871, 23.462], [2.091, 3.402, 17.196], [9.86, 4.903, 15.769], [7.813, 0.871, 23.422], [2.486, -0.134, 15.995], [3.85, 2.62, 23.033], [1.632, 6.225, 17.654], [2.598, 6.117, 21.442], [3.253, 10.145, 12.202], [1.186, 4.369, 21.926], [2.604, 9.632, 21.444], [0.943, 1.078, 16.248], [5.33, 9.624, 21.652], [7.544, 9.585, 19.352], [6.456, 7.802, 19.853], [2.556, 4.372, 23.4], [9.107, 2.616, 23.043], [0.07, 6.118, 21.643], [1.67, 4.457, 19.83], [7.81, 7.872, 23.417], [6.44, 4.372, 21.942], [10.252, 4.368, 23.461], [8.842, 0.435, 18.708], [2.603, 2.619, 21.443], [1.472, 0.884, 19.776], [2.556, 7.873, 23.394], [8.702, 9.292, 13.751], [7.664, 6.192, 19.311], [6.126, 9.626, 17.832], [9.104, 6.117, 23.042], [7.198, 2.35, 17.59], [7.809, 4.37, 23.416], [7.859, 9.629, 21.461], [0.264, 5.344, 13.935], [10.256, 0.868, 23.464], [1.298, 7.796, 19.805], [6.445, 0.872, 21.946], [1.981, 6.058, 14.899], [5.329, 2.621, 21.653], [6.44, 7.872, 21.943], [4.348, 6.437, 15.837], [7.368, 0.33, 13.297], [7.238, 4.439, 14.901], [3.428, 0.859, 14.566], [3.301, 7.601, 14.492], [1.166, 9.17, 17.579], [7.164, 7.331, 14.82], [7.034, 2.456, 13.382], [1.805, 8.911, 14.73], [-0.116, 2.307, 13.183], [8.3, 2.393, 19.242], [4.158, 2.474, 19.077], [6.733, 6.557, 17.483], [8.253, 6.165, 16.105], [7.074, 0.515, 15.249], [9.176, 4.099, 13.089], [1.033, 3.469, 14.377], [5.956, 9.664, 12.738], [0.66, 8.931, 12.546], [9.338, 10.243, 16.253], [9.976, 2.912, 18.299], [0.138, 2.968, 16.366], [9.194, 5.796, 18.109]]}, "run_times": ["melt and quench of 2 cells with the learned potential PET-MAD, 64 runs (166 atoms): 2,000 to 5,212 s each on 4 vCPUs (AMD EPYC, Intel Xeon).", "r²SCAN relaxation, 128 runs (166 atoms): 101 to 847 s each on 16 vCPUs (AMD EPYC, Intel Xeon).", "HSE06 single point, 4 runs (166 atoms): 490 to 643 s each on 16 vCPUs (AMD EPYC)."]}